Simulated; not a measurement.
{"formula": "CoRhSn4", "space_group": "I4/mcm", "property": "magnetic ground state among collinear orders", "method": {"name": "r²SCAN", "program": "dft", "known_error": "On metals of V to Ni other than oxides and halides in our tests, it told rightly whether a magnet has a net moment or is an antiferromagnet in 82 of 96, made strong magnets' net moments 14% too large on average, and gave moments to 13 of 22 that have no magnetic order. Its competing phases and elements may have used any of our builds. Put on one zero, their energies agreed within 0.13 meV per atom in nine of ten, but about one magnetic run in fifty ended in another state."}, "notes": ["The moments are spins alone, and a site's is that within a sphere whose radius is about 0.4 of its atom's shortest bond.", "The values with spin–orbit coupling rest on a further run, with no atom moved and the spins started along c. All the others leave it out.", "r²SCAN puts the magnetic metals Cr, Fe and Co too low in energy beside many of their compounds, so one that has been made can seem unstable, most of all where that element is among its competing phases. r²SCAN puts grey tin, the reference for Sn, about 0.1 eV per atom too far below white tin, the metal (against the real difference in Mehl et al., arXiv:2010.07168). So a metal's formation energy can be about 0.1 eV too high for each Sn atom, as our fit to measured intermetallics also finds, with a wide scatter. That changes its energy above the hull only where elemental Sn is a competing phase.", "Plain r²SCAN's moments in the antiferromagnetic metals that we tested were about right where the measured ones are large, but 1 to 2 μB too high where those are about 2 μB or less. Plain r²SCAN also gives moments, small or large, to many metals that have no magnetic order."], "caution": "Some of these results are doubtful; see the notes after them.", "values": {"magnetic_order": "antiferromagnetic", "kind_of_order_is_decided_in_this_method": true, "net_moment_μB_per_formula_unit": 0.0, "site_moments_μB": {"Co": [1.52, -1.52]}, "with_spin_orbit": {"sizes_of_spin_moments_μB": {"Co": 1.48}}, "without_it_on_the_same_k_points": {"sizes_of_spin_moments_μB": {"Co": 1.48}}, "list_of_orders": [{"order": "spins opposed in all of the Co–Co pairs at 4.50 Å and none at 5.75 Å", "energy_meV_per_magnetic_atom": -130}, {"order": "the ground state's order (spins opposed in all of the Co–Co pairs at 4.50 Å and all at 5.75 Å)", "energy_meV_per_magnetic_atom": -125}, {"order": "spins opposed in half of the Co–Co pairs at 4.50 Å and none at 5.75 Å", "energy_meV_per_magnetic_atom": -71}, {"order": "spins opposed in half of the Co–Co pairs at 4.50 Å and all at 5.75 Å", "energy_meV_per_magnetic_atom": -67}, {"order": "parallel spins (0.9 μB on Co)", "energy_meV_per_magnetic_atom": 0}]}, "structure": {"cell": {"a": 6.424, "c": 11.488}, "sites": [["Co", "4c", 0, 0, 0], ["Rh", "4a", 0, 0, 0.25], ["Sn", "16l", 0.1628, 0.6628, 0.1293]], "relaxed_in": "r²SCAN", "starting_structure": "a calculated one from the Alexandria database"}, "ground_state": {"method": "r²SCAN", "program": "dft", "energy_above_hull_meV_per_atom": 117}, "notes_on_the_results": {"notes": ["By their coarse meshes of k-points, the list's energies can be several meV off.", "Spins are opposed in all of the Co–Co pairs at 4.54 Å and in all at 5.74 Å. The spins form alternating (101) layers, 2.8 Å apart.", "This is the lowest state found from nine collinear starts. The list's distances and energies, per Co, are from rougher runs with fewer k-points, on the structure relaxed from parallel spins. With the two compared states relaxed and with the full k-points, this state lies 165 meV per Co below parallel spins. The order that is lowest in the list ends 7.1 meV per Co above this one. The list leaves out further states, from −45 up."]}}